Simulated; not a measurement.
{"formula": "Rb3K3CdBr8", "space_group": "R-3m", "property": "electric field gradients and quadrupole couplings", "method": {"name": "r²SCAN+rVV10", "program": "dft", "known_error": "In our tests on 74 crystals, 83 quadrupole couplings of various elements lay typically 10% from the measured ones, and within 25% four times in five, though small ones can be far off."}, "notes": ["The gradients are for atoms at rest. Vzz is the tensor's principal value of largest size. A coupling is the size of eQVzz/h, for the isotope's tabulated quadrupole moment Q (Stone, IAEA, INDC(NDS)-0833, 2021). A site's number counts its element's sites in the structure's order.", "The remaining notes are on the crystal's structure and ground state.", "The gap of a halide in r²SCAN+rVV10 is typically 25 to 35% too narrow, by our tests."], "caution": "Some of these results are doubtful; see the notes after them.", "values": {"sites": {"Rb": {"Vzz_1e21_V_per_m2": -2.82, "asymmetry": 0.94, "isotope": "87Rb", "quadrupole_coupling_size_MHz": 9.12, "highest_NQR_line_MHz": 5.19}, "K": {"Vzz_1e21_V_per_m2": 1.09, "asymmetry": 0.55, "isotope": "39K", "quadrupole_coupling_size_MHz": 1.59, "highest_NQR_line_MHz": 0.832}, "Cd": {"Vzz_1e21_V_per_m2": 0.36, "asymmetry": 0.0}, "Br1": {"Vzz_1e21_V_per_m2": 0.7, "asymmetry": 0.0, "Vzz_axis": "along c", "isotope": "79Br", "quadrupole_coupling_size_MHz": 5.23, "highest_NQR_line_MHz": 2.61}, "Br2": {"Vzz_1e21_V_per_m2": 12.7, "asymmetry": 0.06, "Vzz_axis": "towards a neighbouring Cd", "isotope": "79Br", "quadrupole_coupling_size_MHz": 95.0, "highest_NQR_line_MHz": 47.5}}}, "structure": {"cell": {"a": 9.248, "c": 23.42}, "sites": [["Rb", "9d", 0.5, 0, 0.5], ["K", "9e", 0.5, 0, 0], ["Cd", "3a", 0, 0, 0], ["Br", "6c", 0, 0, 0.2545], ["Br", "18h", 0.1448, 0.8552, 0.0687]], "relaxed_in": "r²SCAN+rVV10", "starting_structure": "a calculated one from the Alexandria database"}, "ground_state": {"method": "r²SCAN+rVV10", "program": "dft", "energy_above_hull_meV_per_atom": 32, "magnetic_order": "none"}, "notes_on_the_results": {"notes": ["By Löwdin's projections, Br1's p orbital along the axis of Vzz holds 1.93 electrons, and the two across it 1.93 each on average; Br2's p orbital along the axis of Vzz holds 1.86 electrons, and the two across it 1.94 each on average. These counts move charge from anions to cations, so they compare only between sites with like neighbours, and to about 0.03 electron. In our tests an imbalance of under 0.2 electron followed the gradient poorly.", "Where the asymmetry is near 1, Vzz's sign and axis say little."]}, "run_times": {"this_property": ["r²SCAN+rVV10 single point with electric field gradients (15 atoms, 4×4×4 k-mesh): 42 s on 4 vCPUs (Intel Xeon).", "r²SCAN+rVV10 single point (15 atoms, 4×4×4 k-mesh): 54 s on 4 vCPUs (Intel Xeon).", "Together these used 6.4 vCPU-minutes."]}}